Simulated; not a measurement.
{"material": "amorphous Si₇₇N₁₈B₅ at 2.387 g/cm³", "nominal_atomic_percent": {"B": 5.0, "N": 18.0, "Si": 77.0}, "how_its_cells_were_made": "Learned potentials (NEPs) cooled 6 melts of about 100 atoms (starting temperature 2900 to 3400 K) at 6.4 to 7.5 K/ps, at the stated density. Of several coolings of each, the amorphous one of lowest energy was annealed by the learned potential PET-MAD. The amorphous ones were 6 from NEP89. VASP, in r²SCAN+rVV10 without spin, then relaxed each glass's atoms at 0 K. Springs hindered gas molecules from forming while it was hot. The density is an input. So fast a quench leaves far more dangling bonds than a real film has, and the composition may really crystallise or unmix.", "cells": 6, "density": {"method": "It's an input.", "g_per_cm3": 2.39}, "pressure": {"method": "The static pressure at that density, in r²SCAN+rVV10 by our DFT code.", "known_error": "It was within 1.5 GPa of VASP's in 19 films. It depends on the quench, and isn't a prediction of a deposited film's stress.", "gpa": -1.2}, "thermal_conductivity": {"method": "Calculated by the harmonic theory of Allen and Feldman, in r²SCAN+rVV10 without spin, by our plane-wave PAW DFT code. That relaxed each cell's atoms again at its volume, to 0.003 eV/Å, and found its force constants by perturbation theory, at 500 eV and the k-point (¼, ¼, ¼). They were interpolated to 4×4×4 wavevectors, with the long-ranged forces of the Born charges. Those forces are left out in cells 1, 2, 3 and 5, where the filled and empty levels at that k-point, which may be a defect's, lie within 0.5 eV, and the levels there are smeared by 0.05 eV. A mode's diffusivity sums its couplings to the others by the heat flux, and we gave that sum's delta function a Gaussian's standard deviation of 1.2 to 1.3 meV, which is four spacings of the lower half of the modes. The modes have Bose–Einstein statistics, and the structure is frozen at every temperature. Anharmonicity, the long free paths of sound waves, any electrons' heat and a film's interfaces are left out.", "known_error": "It failed its check, and can read far too low. For 17 films of silicon nitride, silicon and carbon at room temperature, it gave a median 0.7 of the measured value, and 0.4 to 1.0 for eight in ten. It told them apart no better than one constant does. Hydrogenated silicon came out at a third of the measured value, and a bulk diamond-like carbon at under a tenth. Three carbon films read 0.8 to 1.5 at room temperature, and 0.4 to 0.9 at 100 K.", "numerical_tests": "In tests on ten networks' cells, more k-points moved the value at 300 K by 1% or less, and the Born charges' forces by up to 3%. Twice the atoms raised silicon's by 11%. VASP's force constants, with our own sum, agreed within about 1% in one cell.", "cautions": ["Some of these results are doubtful; see the notes after them."], "at_300_k_w_per_m_k": 0.775, "its_standard_error_over_the_cells": 0.007, "by_cell_at_300_k_w_per_m_k": {"1": 0.772, "2": 0.763, "3": 0.769, "4": 0.806, "5": 0.761, "6": 0.78}, "thermal_diffusivity_at_300_k_mm2_per_s": 0.442, "by_temperature_w_per_m_k": {"100 K": 0.435, "150 K": 0.591, "200 K": 0.684, "250 K": 0.74, "300 K": 0.775, "400 K": 0.815, "500 K": 0.836, "600 K": 0.848}, "notes_on_the_results": {"cautions": ["In cells 4, 5 and 6, halving or doubling the Gaussian changes the value at 300 K by 10 to 11%.", "In every cell, halving or doubling the Gaussian changes the value at 100 K by 14 to 19%."]}}, "minimum_thermal_conductivity": {"method": "Cahill and Pohl's formula, for comparison, with the speeds of sound from Voigt's averages of VASP's r²SCAN+rVV10 elastic constants. For those a learned potential proposed how the ions follow a strain.", "known_error": "For 17 films, the value at 300 K was a median 0.75 of the measured one, and 0.55 to 1.5 for eight in ten. It told them apart no better than one constant does.", "longitudinal_and_transverse_speeds_km_per_s": [8.14, 4.76], "at_300_k_w_per_m_k": 1.2, "at_high_temperature_w_per_m_k": 1.5}, "thermodynamics": {"method": "Our harmonic sums over the same r²SCAN+rVV10 modes of our DFT code, at constant volume.", "known_error": "They weren't checked against measurements. They leave out anharmonicity, expansion, the glass transition and the configurational entropy.", "heat_capacity_j_per_g_k": {"100 K": 0.267, "150 K": 0.436, "200 K": 0.567, "250 K": 0.664, "300 K": 0.735, "400 K": 0.828, "500 K": 0.883, "600 K": 0.917}, "vibrational_entropy_at_300_k_j_per_k_and_mole_of_atoms": 17.1, "zero_point_energy_mev_per_atom": 75.4}, "vibrations": {"method": "Our sums over the same harmonic r²SCAN+rVV10 modes and Allen–Feldman diffusivities of our DFT code, with the cells pooled. A participation ratio is 1 where all atoms share a mode's energy equally.", "known_error": "They weren't checked against measurements. In four cells of various glasses, VASP's wavenumbers agreed within about 5 cm⁻¹ (root mean square). So small a cell describes the lowest band poorly, and overstates a localised mode's participation ratio.", "columns": ["per cent of the modes", "their mean diffusivity in mm²/s", "per cent of the conductivity at 300 K", "their mean participation ratio at Γ", "per cent of the infrared intensity at Γ, by the Born charges of cells 4 and 6"], "by_wavenumber_per_cm": {"0 to 100": [2.9, 1.871, 16.8, 0.38, 0.3], "100 to 200": [20.4, 0.618, 37.5, 0.47, 1.3], "200 to 300": [14.3, 0.559, 22.1, 0.49, 1.7], "300 to 400": [17.1, 0.357, 15.1, 0.45, 3.7], "400 to 500": [20.2, 0.16, 7.0, 0.34, 6.1], "500 to 600": [9.1, 0.071, 1.2, 0.18, 6.5], "600 to 700": [2.9, 0.017, 0.1, 0.09, 2.3], "700 to 800": [3.6, 0.023, 0.1, 0.06, 21.0], "800 to 900": [4.7, 0.027, 0.1, 0.06, 27.1], "900 to 1000": [2.4, 0.022, 0.0, 0.05, 10.3], "1000 to 1100": [0.8, 0.014, 0.0, 0.04, 5.0], "1100 to 1200": [0.8, 0.013, 0.0, 0.04, 6.6], "1200 to 1300": [0.8, 0.047, 0.0, 0.04, 6.4], "1300 to 1400": [0.1, 0.017, 0.0, 0.07, 1.5]}}, "run_times": ["r²SCAN+rVV10 relaxation, perturbation theory and Allen–Feldman sums in our DFT code, 4 runs (97 to 103 atoms): 538 to 705 s each on 16 vCPUs (AMD EPYC, Intel Xeon).", "r²SCAN+rVV10 relaxation, perturbation theory with a field and Allen–Feldman sums in our DFT code, 2 runs (103 atoms): 872 to 888 s each on 16 vCPUs (AMD EPYC)."]}